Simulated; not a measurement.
{"formula": "Cs2Ce2SnS6", "space_group": "C2/m", "property": "band gap", "method": {"name": "HSE06, without phonons or spin–orbit coupling, but for the values that name the coupling", "program": "dft", "known_error": "In our three tests on gaps that end in an empty f level, HSE06 without spin–orbit coupling lay 0 to 1.1 eV above the measured optical gap."}, "notes": ["The change that spin–orbit coupling makes to the gap is from HSE06 made self-consistent with it.", "Coordinates of k are in the reciprocal axes of the conventional cell.", "The remaining notes are on the crystal's structure and ground state.", "r²SCAN leaves the 4f electron of trivalent Ce at the Fermi level, which can make an insulator a metal. A partly filled 4f shell has several states in r²SCAN, and a calculation can end in one that is up to 0.1 eV per atom above the lowest."], "caution": "The crystal's structure or ground state is in some doubt; see the notes after the results.", "structure": {"cell": {"a": 7.143, "b": 12.38, "c": 8.352, "beta": 105.47}, "sites": [["Cs", "4g", 0, 0.1607, 0], ["Ce", "4h", 0, 0.3341, 0.5], ["Sn", "2c", 0, 0, 0.5], ["S", "4i", 0.2896, 0, 0.3213], ["S", "8j", 0.2284, 0.1742, 0.678]], "relaxed_in": "r²SCAN+rVV10", "starting_structure": "a calculated one from the Alexandria database"}, "values": {"band_gap_eV": 1.21, "gap_type": "direct", "valence_top_at": "Γ", "conduction_bottom_at": "Γ", "least_direct_gap_eV": 1.21, "band_gap_with_spin_orbit_eV": 1.08, "gap_type_with_spin_orbit": "indirect, but nearly direct", "least_direct_gap_with_spin_orbit_eV": 1.09}, "ground_state": {"method": "r²SCAN+rVV10", "program": "dft", "energy_above_hull_meV_per_atom": 89, "band_gap_eV": 0.49, "band_gap_with_spin_orbit_eV": 0.41, "magnetic_order": "none"}, "notes_on_the_results": {"notes": ["The conduction bands are as low at the zone-boundary point k = (0, 0, 0.5), to within 0.01 eV.", "The remaining notes are on the crystal's structure and ground state.", "Its Ce comes out tetravalent, with no moment, which is doubtful in a compound without N, O, F or Cl: in our tests Ce was trivalent in all 30 such compounds that had a gap and a measured structure, though most of their formulas ask for that. So the real crystal, if it exists, may have moments on Ce, and then a narrower gap or none, whatever the method's usual error."]}, "run_times": {"this_property": ["HSE06 single point with band energies, 2 runs (11 atoms): 58 s (12 k-points, bands at 2 k-points) and 2.6 min (48 k-points, bands at 4 k-points) on 16 vCPUs.", "HSE06+SOC single point with band energies (11 atoms, 12 k-points, bands at 2 k-points): 5.7 min on 16 vCPUs (Intel Xeon).", "Together these used 2.5 vCPU-hours."]}}